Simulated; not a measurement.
{"formula": "C6H16Cl4N4Pt", "space_group": "P2_1/c", "property": "orbital make-up of the electronic states", "method": {"name": "r²SCAN+rVV10, with Löwdin's projections of the states", "program": "our DFT code", "known_error": "In our tests on 61 crystals, our DFT code and VASP agreed within 0.05 eV on a centre and 1 point on a share nine times in ten, but another choice of orbitals often changes a share by 10 to 60% of itself, and typically moves a centre by 0.1 eV, or by 0.3 for an early metal's d and 0.7 for a metal's p."}, "notes": ["Our DFT code projects the states on free atoms' orbitals, made orthogonal by Löwdin's method, and our own script averages over energy, so counts and shares are approximate.", "A shell's centre is the mean energy of the middle 80% of its filled states, over all its element's atoms, and its marks are the means around their 10% and 90% points. Its count includes its share of the bonds, so a formally empty shell has one too.", "Energies are from the valence-band top, and states are counted down to −12 eV. A shell may have gaps between its marks, so its centre is a mean and needn't be a level. Weight in a distant band can pull a mark far out, and the centre too.", "The shares of the highest filled and the lowest empty state are means over any states that are degenerate with them. Those within 0.3 eV can differ, since a flatter band nearby can outweigh that state.", "The rest of the states lies in shells that aren't named, such as most elements' outer s, or in no orbital, as between the atoms. Most metals' empty p shells aren't projected on, so their neighbours' counts and shares take in part of that weight.", "These states are calculated without spin–orbit coupling, which would split Pt 5d.", "The remaining notes are on the crystal's structure and ground state.", "In a crystal of molecules, the gap in r²SCAN+rVV10 was typically 35 to 45% narrower than by G₀W₀ in our tests."], "caution": "Some of these results are doubtful; see the notes after them.", "values": {"filled_shells": {"N 2p": {"electrons_per_atom": 4.1, "centre_eV": -5.13, "lower_mark_eV": -9.5, "upper_mark_eV": -0.5}, "H 1s": {"electrons_per_atom": 0.6, "centre_eV": -5.6, "lower_mark_eV": -10.5, "upper_mark_eV": -2.7}, "Pt 5d": {"electrons_per_atom": 8.0, "centre_eV": -3.68, "lower_mark_eV": -6.0, "upper_mark_eV": -0.6}, "C 2p": {"electrons_per_atom": 2.8, "centre_eV": -4.6, "lower_mark_eV": -8.5, "upper_mark_eV": -2.6}, "Cl 3p": {"electrons_per_atom": 5.4, "centre_eV": -2.04, "lower_mark_eV": -4.7, "upper_mark_eV": -0.8}}, "shares_within_0.3_eV_of_the_valence_band_top_percent": {"N 2p": 61, "Pt 5d": 24, "Cl 3p": 11, "C 2p": 3, "the rest": 1}, "shares_within_0.3_eV_of_the_conduction_band_bottom_percent": {"Cl 3p": 55, "Pt 5d": 39, "C 2p": 1, "the rest": 5}, "shares_of_the_highest_filled_state_percent": {"N 2p": 59, "Pt 5d": 24, "Cl 3p": 14, "C 2p": 2, "the rest": 1}, "shares_of_the_lowest_empty_state_percent": {"Cl 3p": 54, "Pt 5d": 39, "H 1s": 1, "the rest": 6}}, "structure": {"cell": {"a": 6.275, "b": 11.597, "c": 9.162, "beta": 95.68}, "sites": [["N", "4e", 0.0368, 0.2157, 0.6127], ["N", "4e", 0.217, 0.1307, 0.0189], ["H", "4e", 0.047, 0.1371, 0.6606], ["H", "4e", 0.0935, 0.7357, 0.3745], ["H", "4e", 0.2787, 0.0776, 0.3825], ["H", "4e", 0.3615, 0.1076, 0.987], ["H", "4e", 0.4016, 0.1228, 0.6488], ["H", "4e", 0.4275, 0.1974, 0.3294], ["H", "4e", 0.4384, 0.5795, 0.0831], ["H", "4e", 0.4547, 0.7424, 0.9089], ["Pt", "2a", 0, 0, 0], ["C", "4e", 0.2094, 0.2369, 0.0657], ["C", "4e", 0.4045, 0.1884, 0.5635], ["C", "4e", 0.4174, 0.1321, 0.414], ["Cl", "4e", 0.1402, 0.5435, 0.2798], ["Cl", "4e", 0.2615, 0.6154, 0.6254]], "relaxed_in": "r²SCAN+rVV10", "starting_structure": "a measured one from the Crystallography Open Database"}, "ground_state": {"method": "r²SCAN+rVV10", "program": "our DFT code", "energy_above_hull_meV_per_atom": 189, "magnetic_order": "none"}, "notes_on_the_results": {"notes": ["What a shell has below the lowest energy that is counted, as in the 2s bands of N, O and F, is left out, so its count can be short. That limit may run through a band here, so the marks and centres of H 1s may depend on it."]}, "run_times": {"this_property": ["Our DFT code, r²SCAN+rVV10 single point with density of states (62 atoms, 36 k-points, 270-point k-mesh for the density of states): 2.5 min on 16 vCPUs (Intel Xeon)."]}}